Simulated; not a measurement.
{"formula": "Rb3U2NpO9", "space_group": "P-3m1", "property": "refractive index and optical absorption", "method": {"name": "r²SCAN by independent particles, moved to HSE06's gap, without excitons, local fields, phonons or spin–orbit coupling", "program": "dft", "known_error": "We have no test on magnets, and in our tests on 54 other crystals with direct gaps over 1.2 eV, it missed the refractive index measured below the gap by 3% on average."}, "notes": ["Spin–orbit coupling, which is left out, splits a partly filled f shell, and may change the gap and this spectrum markedly.", "The onsets share the error of HSE06's gap. We have no test on such magnets, and in our tests on four magnetic dioxides of actinides HSE06 missed the measured gap by 0.3 eV on average.", "The remaining notes are on the crystal's structure and ground state.", "A partly filled 5f shell has several states in r²SCAN, and a calculation can end in one that is up to 0.1 eV per atom above the lowest, with another gap and another ranking of the magnetic orders.", "The ground state's moments on uranium and neptunium are the spins alone, without the orbital moments that spin–orbit coupling brings. The real moments on uranium and neptunium, and their order, may be quite different, or they may vanish.", "r²SCAN puts the filled 5f levels of uranium and neptunium too high and the empty ones too low, so the real gap may be much wider than r²SCAN's, as it was by 1.5 to 2 eV in our tests of three dioxides.", "With spin–orbit coupling a gap in r²SCAN is usually too narrow, so it needn't be nearer the real one than the gap without.", "r²SCAN can choose the wrong magnetic order, or give one to a crystal that really has none."], "caution": "Some of these results are doubtful; see the notes after them.", "structure": {"cell": {"a": 6.122, "c": 7.499}, "sites": [["Rb", "1a", 0, 0, 0], ["Rb", "2d", "1/3", "2/3", 0.3337], ["U", "2d", "1/3", "2/3", 0.8331], ["Np", "1b", 0, 0, 0.5], ["O", "3e", 0.5, 0, 0], ["O", "6i", 0.1663, 0.8337, 0.6663]], "relaxed_in": "r²SCAN", "starting_structure": "a calculated one from the Alexandria database"}, "values": {"refractive_index_at_long_wavelengths": 2.0, "electronic_permittivity": 4.01, "refractive_index_at_589_nm": 2.05, "refractive_index_at_589_nm_by_polarisation": {"across c": 2.05, "along c": 2.04}, "birefringence_at_long_wavelengths": 0.019, "birefringence_at_589_nm": 0.02, "abbe_number": 31, "onset_of_direct_absorption_at_1_per_μm_eV": 4.06, "onset_above_band_gap_eV": 0.95, "onset_of_direct_absorption_at_10_per_μm_eV": 5.26, "direct_absorption_at_589_nm_per_μm": 0, "efficiency_of_an_ideal_solar_cell_0.5_μm_thick_by_direct_absorption_percent": 0.2}, "ground_state": {"method": "r²SCAN", "program": "dft", "energy_above_hull_meV_per_atom": 19, "magnetic_order": "antiferromagnetic"}, "notes_on_the_results": {"notes": ["Every transition is moved up by 2.22 eV, which makes the least direct gap 3.12 eV, as in HSE06. That is also its band gap.", "The transition across r²SCAN's least direct gap is forbidden or nearly so: its Kane energy 2|p|²/m is under 0.01 eV. The first transition at that point whose mean Kane energy is 1 eV or more lies 2.45 eV higher.", "Direct absorption that is under 1 per μm, but can still matter in a thick piece, begins at the least direct gap of 3.12 eV.", "Some polarisation reaches 1 per μm at 3.97 eV, and at 4.36 eV all of them do, a spread of 0.39 eV. In between, the strongest absorption falls back to 1.2 per μm, at 4.24 eV.", "Up to 10 eV, the mean ε₂, smoothed by 0.1 eV, has peaks of 0.47 at 4.5 eV and 6.6 at 7.9 eV.", "Sunlight (AM1.5G) offers 1.3 mA/cm² above the band gap of 3.12 eV, of which a film 500 nm thick on a mirror, with no reflection at its front, absorbs 0.1. With only the radiative loss of a perfect absorber with that gap, a film's efficiency would be 0.2%. That is as uncertain as the absorption near the edge.", "The shift exceeds the gap that it corrects, so the strength of the absorption near the edge is uncertain. Where that absorption is strong, the index is uncertain too, even at long wavelengths. In a magnet one shift for all transitions is crude, and those within an ion's own shell, which colour many such crystals, are missing. Its magnetic order, with its orbitals, has less symmetry than the given structure, and so adds to any difference between polarisations. Domains, or warmth, would average that part out. With uranium and Np, spin–orbit coupling could lower the edge by anything from almost nothing to about 1.2 eV, and no value from this spectrum is corrected for that. If p, d or f levels of uranium and Np form a band edge, spin–orbit coupling mixes them, which can brighten a weak or forbidden transition, though not one that parity forbids, and can shrink the spread between polarisations. r²SCAN misplaces the f levels of uranium and Np, so the transitions from or to them are unreliable.", "The order of its spins splits polarisations that the given structure makes alike, so the spread of the onsets is unsure, and the birefringence may owe something to that order.", "The remaining notes are on the crystal's structure and ground state.", "In its magnetic order, a distortion strains the crystal by up to 0.3% and shifts atoms by up to 0.09 Å, which is averaged out in the structure that is given."]}, "run_times": {"this_property": ["HSE06 single point with band energies (30 atoms, 18 k-points, bands at 6 k-points, spin-polarised): 15 min on 16 vCPUs (Intel Xeon).", "PBEsol+U single point, 2 runs (30 atoms, 8 k-points, spin-polarised): 89 s to 1.9 min each on 4 vCPUs (Intel Xeon).", "PBEsol+U search for the lowest filling of the orbitals (30 atoms, 8 k-points, spin-polarised, light settings): 14 min on 4 vCPUs (Intel Xeon).", "HSE06 single point with band energies, with its SCF unconverged, 2 runs (30 atoms, 18 k-points, bands at 6 k-points, spin-polarised): 5.8 to 11 min each on 16 vCPUs (Intel Xeon).", "r²SCAN single point with independent-particle optics (30 atoms, 72 k-points, 171 empty bands, k·p interpolation between the k-points, spin-polarised): 72 min on 16 vCPUs (Intel Xeon).", "r²SCAN single point with independent-particle optics (30 atoms, 72 k-points, 1 k-point for the optics, 112 empty bands, spin-polarised): 5.7 min on 32 vCPUs (AMD EPYC).", "Together these used 32 vCPU-hours."]}}